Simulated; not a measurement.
{"formula": "Ti4Ni2O", "space_group": "Fd-3m", "property": "relaxed structure and ground state", "method": {"name": "BLYP", "program": "dft", "in_general": "The crystal is relaxed with density functional theory in a plane-wave PAW code, using BLYP, a GGA functional, with spin. DFT starts from a learned potential's guess (PET-MAD or PET-OMat) where that lies near the starting structure, and from the starting structure too where the guess goes far. A few collinear magnetic orders are tried wherever a moment survives, and the relaxation keeps the starting symmetry unless such an order lowers it. All this is at 0 K, for perfectly ordered crystals, without zero-point energy, spin–orbit coupling, a Hubbard U or long-range dispersion forces."}, "values": {"volume_Å3_per_atom": 13.42, "density_g_per_cm3": 5.74, "formation_energy_eV_per_atom": -1.087, "band_gap_eV": 0.0, "magnetic_order": "antiferromagnetic", "net_spin_moment_μB_per_formula_unit": 0.0, "largest_atomic_spin_moment_μB": 0.15}, "structure": {"origin_choice": 2, "cell": {"a": 11.455}, "sites": [["Ti", "16c", 0, 0, 0], ["Ti", "48f", 0.4431, 0.125, 0.125], ["Ni", "32e", 0.2131, 0.2131, 0.2131], ["O", "16d", 0.5, 0.5, 0.5]], "relaxed_in": "BLYP", "starting_structure": "a measured one from the Crystallography Open Database", "before_relaxation": {"space_group": "Fd-3m", "origin_choice": 2, "cell": {"a": 11.328}, "sites": [["Ti", "16c", 0, 0, 0], ["Ti", "48f", 0.437, 0.125, 0.125], ["Ni", "32e", 0.209, 0.209, 0.209], ["O", "16d", 0.5, 0.5, 0.5]]}}, "measured": ["Measured at an unlisted temperature: a = 11.328 Å (Transactions of the Metallurgical Society of AIME 227, 674, 1963; COD 1527849). The relaxed volume is 3.4% larger. In the measured cell, the relaxed fractional coordinates put every atom within 0.08 Å of its measured place."], "notes_on_the_results": {"notes": ["Relaxed Ti₄Ni₂O: space group Fd-3m, 28 atoms in the primitive cell, 13.42 Å³ per atom, 5.74 g/cm³", "Neighbours: Ti1 has 6 Ni at 2.51 Å and 6 Ti at 3.00 Å [icosahedron]. Ti2 has 2 O at 2.13 Å (144° apart), 4 Ni (2 at 2.63 and 2 at 3.00 Å) and 10 Ti (4 at 2.95, 2 at 3.00 and 4 at 3.07 Å). Ni has 9 Ti (3 at 2.51, 3 at 2.63 and 3 at 3.00 Å) and 3 Ni at 2.85 Å. O has 6 Ti at 2.13 Å [OTi₆ octahedron].", "Formation energy: −1.087 eV per atom, from hcp Ti (space group P6_3/mmc), ferromagnetic fcc Ni (space group Fm-3m) and O₂ molecules.", "Magnetism: undecided, since the lowest states are too close to rank with confidence. One has a net moment of 0.8 μB per formula unit, and the results here are for another, which is antiferromagnetic, with no net moment. Spins are parallel out to 2.95 Å, and opposed in all of the Ni–Ti2 pairs at 3.00 Å and in all of the Ti2–Ti2 pairs at 3.07 Å. The pairs that O bridges at over 140° are Ti–O–Ti at 4.25 Å (180°), all opposed. The moments within atomic spheres, whose radii are about 0.4 of each atom's shortest bond and so grow with it, are Ti2 ±0.15, Ni ±0.08 μB. DFT often gives a metal weak moments that the real one lacks, so these may not be real.", "This is the lowest state found from 13 collinear starts. On the structure relaxed from parallel spins, rougher runs with fewer k-points give the states these energies in meV per magnetic atom, by the share of Ti2–Ti2 pairs that are opposed: this order (all at 3.07 Å and all at 4.25 Å), −1.8; parallel (0.1 μB on Ti), 0; no moments, +0.5. With the full k-points, and relaxed only where that promised a gain, this state lies 2.0 meV per magnetic atom below parallel spins. This order promised next to none, so its structure is the one to which the parallel start relaxed. The atoms that count as magnetic here are 3/4 of the Ti and all of the Ni.", "Band gap (BLYP): none, so it is a metal. The density of states at the Fermi level, averaged over about 0.1 eV, is 1.03 per eV per atom."]}, "run_times": {"this_calculation": ["BLYP single point, 11 runs (28 atoms): from 20 s (5×5×5 k-mesh, light settings) to 66 s (5×5×5 k-mesh, spin-polarised, light settings) on 4 vCPUs (Intel Xeon), summing to 7.5 min.", "BLYP single point, 7 runs (spin-polarised): from 14 s (28 atoms, 6×6×6 k-mesh) to 79 s (28 atoms, 5×5×5 k-mesh, light settings) on 16 vCPUs, summing to 4.2 min.", "BLYP relaxation (28 atoms, 5×5×5 k-mesh, spin-polarised, 6 steps): 23 s on 16 vCPUs (AMD EPYC).", "BLYP single point with band energies (28 atoms, 6×6×6 k-mesh, bands at 29 k-points, spin-polarised): 1.8 min on 16 vCPUs (AMD EPYC).", "Together these used 2.2 vCPU-hours."]}}